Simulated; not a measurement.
{"formula": "(C4N2S6F4)(AsF6)2", "space_group": "P-1", "property": "refractive index and optical absorption", "method": {"name": "r²SCAN+rVV10 by independent particles, moved to HSE06's gap, without excitons, local fields, phonons or spin–orbit coupling", "program": "dft", "known_error": "In our tests on three crystals of molecules or rare-gas atoms the refractive index was 6 to 9% too high, partly because their relaxed cells are denser than the measured ones."}, "notes": ["The onsets rest on HSE06's gap, which is too narrow in such crystals, and leave out excitons, which lower a real edge and so take back much of that error, or reverse it. In our two tests, that gap lay 0.3 and 0.4 eV above the measured edge of absorption.", "Coordinates of k are in the reciprocal axes of the conventional cell."], "caution": "Some of these results are doubtful; see the notes after them.", "structure": {"cell": {"a": 6.52, "b": 7.329, "c": 9.435, "alpha": 102.79, "beta": 97.33, "gamma": 106.64}, "sites": [["C", "2i", 0.0129, 0.311, 0.3229], ["C", "2i", 0.0536, 0.6147, 0.5317], ["As", "2i", 0.4517, 0.2077, 0.7716], ["N", "2i", 0.0733, 0.6625, 0.7974], ["S", "2i", -0.0001, 0.2682, 0.0492], ["S", "2i", 0.2132, 0.1981, 0.3336], ["S", "2i", 0.2527, 0.1634, 0.1197], ["F", "2i", -0.0141, 0.7002, 0.4313], ["F", "2i", 0.2097, 0.2222, 0.8298], ["F", "2i", 0.2713, 0.6556, 0.5523], ["F", "2i", 0.2963, 0.0518, 0.6026], ["F", "2i", 0.3094, 0.8142, 0.281], ["F", "2i", 0.4248, 1.0022, 0.8424], ["F", "2i", 0.3965, 0.6402, 0.0558], ["F", "2i", 0.4737, 0.4109, 0.7031]], "relaxed_in": "r²SCAN+rVV10", "starting_structure": "a measured one from the Crystallography Open Database"}, "values": {"refractive_index_at_long_wavelengths": 2.15, "electronic_permittivity": 4.8, "refractive_index_at_589_nm": 1.31, "refractive_index_at_589_nm_by_polarisation": {"at 57° from b": 0.0, "at 32° from c": 1.84, "at 33° from a": 2.11}, "birefringence_at_long_wavelengths": 0.965, "birefringence_at_589_nm": 2.108, "abbe_number": null, "onset_of_direct_absorption_at_1_per_μm_eV": 1.23, "onset_above_band_gap_eV": 0.0, "onset_of_direct_absorption_at_10_per_μm_eV": 1.27, "direct_absorption_at_589_nm_per_μm": 0, "efficiency_of_an_ideal_solar_cell_0.5_μm_thick_by_direct_absorption_percent": 14.8}, "ground_state": {"method": "r²SCAN+rVV10", "program": "dft", "energy_above_hull_meV_per_atom": 122, "magnetic_order": "none"}, "notes_on_the_results": {"notes": ["Every transition is moved up by 0.30 eV, which makes the least direct gap 1.23 eV, as in HSE06. That is also its band gap.", "The transition across r²SCAN+rVV10's least direct gap, at the zone-boundary point k = (0.5, 0, −0.5), is weak: its Kane energy 2|p|²/m is 0.45 eV, as a mean over polarisations. No transition at that point up to 3.0 eV higher has a mean Kane energy of 1 eV. But absorption is strong just above that gap, so the transition across the least direct gap doesn't describe the edge.", "Some polarisation reaches 1 per μm at 1.23 eV, and each has done so by 2.93 eV. But they don't all reach it at once until 3.21 eV.", "Up to 8 eV, the mean ε₂, smoothed by 0.1 eV, has 5 peaks, of which the lowest in energy and the most prominent are 9.2 at 1.4 eV, 2.2 at 3.1 eV, 1.8 at 4.7 eV and 2.7 at 7.0 eV.", "Light of 589 nm lies above the direct gap, so the index there is the real part of a complex one, which we haven't tested and which can change fast with the wavelength. The mean index rises by 0.4636 from 656 to 486 nm, for an Abbe number of 0.7, which doesn't count, since the crystal absorbs at or near those wavelengths.", "The mean indices, the absorption, its onsets and the efficiency are from n and k averaged over the three principal polarisations, whose permittivities are the eigenvalues of the complex tensor. The electronic permittivity is the mean of those eigenvalues in the static limit, and so needn't be the mean index squared. At 589 nm the three polarisations have indices of 0.00, 1.84 and 2.11, and coefficients 4πk/λ of 15, under 0.01 and under 0.01 per μm. The onsets that are given for single polarisations are for linear ones, which needn't be these. Where the polarisations differ much, a real film or powder can be far from their mean, depending on its grains' size and orientation. For the first polarisation, ε₁ is negative, with next to no ε₂, so no transition absorbs that light and it is reflected. The index, which is the real part of a complex one, is then nearly zero. The coefficient only says how fast the light dies away inside the crystal, and counts as zero in the mean. Strong transitions at lower photon energies push at least one polarisation's ε₁ near or below zero there. Local fields and those transitions' lifetimes would move and weaken that resonance, so the values at this wavelength are only rough.", "Sunlight (AM1.5G) offers 38.6 mA/cm² above the band gap of 1.23 eV, of which a film 500 nm thick on a mirror, with no reflection at its front, absorbs 17.6. With only the radiative loss of a perfect absorber with that gap, a film's efficiency would be 14.8%.", "At photon energies where a polarisation has a negative ε₁ and an ε₂ under 0.05, it reflects light and hardly absorbs it, so its k counts as zero in the absorption, the onsets and the efficiency. That holds for a uniform film, and for these smeared lines, which have no far tails. Lines with tails could absorb much of that light, and so could a film of very fine grains, unless all three ε₁ are negative. Counting that k would raise the efficiency from 14.8 to 25.8%. Part of the solar current comes from photon energies at which a polarisation has a negative ε₁, and a flat face would reflect over 90% of its light. Leaving those k out would lower the efficiency from 14.8 to 13.3%.", "The remaining notes are on the crystal's structure and ground state.", "Its volume ends 6% smaller than in the measured structure from which it began. The calculation leaves out thermal and zero-point expansion.", "In our tests on crystals of molecules, so narrow a gap in r²SCAN+rVV10 was typically 25 to 40% narrower than HSE06's, which may itself be too narrow."]}, "run_times": {"this_property": ["HSE06 single point with band energies (30 atoms, 48 k-points, bands at 6 k-points): 47 s on 32 vCPUs (Intel Xeon).", "r²SCAN+rVV10 single point with independent-particle optics (30 atoms, 100 k-points, 50-point k-mesh for the optics, 191 bands, k·p interpolation between the k-points): 46 s on 16 vCPUs (Intel Xeon).", "r²SCAN+rVV10 single point with independent-particle optics (30 atoms, 100 k-points, 1 k-point for the optics, 39 empty bands): 74 s on 16 vCPUs (Intel Xeon).", "Together these used 57 vCPU-minutes."]}}